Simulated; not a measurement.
{"molecule": "RhCl(CO)2", "what": "How dicarbonylchlororhodium ionises, takes up an electron and breaks into ions, in the gas", "formula": "C2ClO2Rh", "ligands": {"CO": "carbonyl"}, "about": "Each species is calculated as one molecule in vacuum, in its lowest form found. Molecules are chosen to fill series, and some have never been made.", "series": ["The ions of MCl(CO)2, in the gas", "The ions of Rh(CO)2X, in the gas", "The ions of RhCl(CO)ₙ, in the gas", "Ions by the loss of Cl from MCl(CO)2, in the gas", "Ions by the loss of X from Rh(CO)2X, in the gas", "Ions by the loss of Cl from RhCl(CO)ₙ, in the gas", "Ions by the loss of CO from MCl(CO)2, in the gas", "Ions by the loss of CO from Rh(CO)2X, in the gas", "Ions by the loss of CO from RhCl(CO)ₙ, in the gas"], "method": {"program": "PySCF 2.15.1, with density fitting. Our own code converges most of its orbitals, by direct minimisation, moves the atoms, and does some of its sums in a faster order.", "structures": "Relaxed in ωB97X-D3(BJ) and def2-TZVP (def2-SVP on C and H past 12 atoms), with core potentials beyond Kr, and with diffuse s and p functions for an anion. Differences of its forces gave the harmonic vibrations. Hirshfeld's charges and spins rest on spherical, spin-restricted Hartree–Fock atoms in their ground configurations, with fractional fillings.", "search": "A neutral's shapes, conformers and spins were searched with the learned potential OrbMol-v2, and then with DFT. Each ion was relaxed in its likely spins, first in def2-SVP, from the neutral's structure, from forms that the potential proposed and, with up to 8 atoms, from stretched and bent ones. It's the lowest form that any start reached, even if its bonds changed. Other isomers weren't searched for, and may lie lower.", "energies": "Differences of single points on those structures, with all electrons and scalar relativity (X2C), in x2c-TZVPPall with diffuse s, p and d functions (on H, x2c-TZVPall with a diffuse s). Each electronic state is the lowest found in ωB97X-D3(BJ), and the other methods start from it. Open shells are unrestricted, and so is a singlet where that was found to lower it. The main method is ωB97M-V, whose VV10 term is added after convergence, and B2GP-PLYP is a double hybrid. Each species has the spin that is lowest in ωB97M-V, unless all three other functionals put another lower. PBE0, and r²SCAN more so, tend to spread a hole or an extra electron too widely, which makes such ions too stable. An anion counts only if it holds its electron, in ωB97M-V and at its own structure, since the energy of one that doesn't depends on the basis.", "CCSD(T)": "On BHandHLYP's determinant of the same state, in x2c-QZVPPall with diffuse s to f functions (on H, x2c-TZVPPall with diffuse s and p). The empty orbitals are cut to the natural ones with fillings over about 10⁻⁴, and MP2 adds the rest. The valence is correlated, with the outer core of groups 1 to 12 and the filled d shell of groups 13 and 14. It isn't extrapolated to a complete basis.", "shared_terms": "Every method's value includes the same spin–orbit shift, from two-component X2C with Boettger's screening, in a split-valence basis, with 30% exact and 70% non-collinear Slater exchange, whose spin part is scaled where a transition metal's spin would otherwise change. In tests that scaling itself lowered a state by up to 0.14 eV (2% of an ionisation energy), and which states had it isn't recorded. The shift can also miss much of a degenerate level's lowering, which matters most in small radicals of heavy metals. Adiabatic values and thresholds are for 0 K, with the same unscaled zero-point energies. Vertical ones have none. An affinity is positive where the anion lies below the neutral.", "neutrals_whose_search_was_refined_in_PBE0-D3(BJ)_in_dft": ["RhCl(CO)2", "Rh(CO)2", "RhCl(CO)", "CO"]}, "checks_against_measurements": ["On 24 measured vertical ionisation energies of transition metals' compounds (d⁰ and d¹⁰ halides and oxides, metallocenes and two carbonyls), ωB97M-V is off by a mean of 0.22 eV (2.3%), which passes the limit of 5% that was set beforehand, as do its trends. It had no case like this one, so this counts as unchecked.", "On 23 measured adiabatic ionisation energies of transition metals' compounds (small oxides, carbonyls, Cp compounds and three monofluorides), ωB97M-V is off by a mean of 0.22 eV (2.9%), which passes the limit of 5% that was set beforehand, as do its trends. It had no case like this one, so this counts as unchecked.", "On 36 measured adiabatic electron affinities of transition metals' compounds (mostly oxides and carbonyls, with only two halides), ωB97M-V is off by a mean of 0.20 eV (9.8%), which passes the limit of 12% that was set beforehand, as do its trends. It had no case like this one, so this counts as unchecked.", "On 14 measured vertical detachment energies (two thirds of them of metal halides' closed-shell anions), ωB97M-V is off by a mean of 0.13 eV (2.7%), but that is too few to judge. It gave no value for 1 more. Its mean signed error is -2.0%, and its largest is 0.22 eV. Its differences between related molecules are 17% off, and 5 of the 5 that are clearly not zero have the right sign. The other methods' mean errors are PBE0-D3(BJ) 11.1% on 14, r²SCAN-D4 15.0% on 14, B2GP-PLYP-D3(BJ) 5.4% on 14, CCSD(T) 1.2% on 14.", "On 16 measured thresholds of dissociative ionisation (of halomethanes, three hydrides and three carbonyls), ωB97M-V is off by a mean of 0.25 eV (2.1%), which passes the limit of 3% that was set beforehand, as do its trends. It had no case like this one, so this counts as unchecked.", "Vertical affinities and the other thresholds have no check of their own."], "check_of_the_search": "120 of these molecules, of up to 25 atoms, were drawn at random and calculated again from other starts, with twice the search. Of 63 main-group ones, 59 kept their ionisation energies and adiabatic affinity within 0.05 eV (about 0.5% of an ionisation energy), and in 1 a value changed by over 0.2 eV or only one search found the ion. Of 57 with a transition metal, 54 kept their ionisation energies and adiabatic affinity within 0.05 eV (about 0.5% of an ionisation energy), and in none a value changed by over 0.2 eV or only one search found the ion.", "check_in_a_second_code": "Psi4 1.11 repeated ωB97M-V's single points for 56 small molecules drawn at random, from its own first guess and with no search for the electronic state. Of 99 adiabatic ionisation energies and affinities, 88 agree within 0.02 eV (about 0.2% of an ionisation energy, or 1% of an affinity), and 9 differ by over 0.1 eV. In 8 of those Psi4's total energies are the higher, as they would be if it stopped in a higher state. The median difference is 0.3 meV. ", "doubts": ["Some of these results are doubtful; see the notes after them."], "ionisation": {"vertical_ionisation_energy": {"eV": {"ωB97M-V": 9.5, "PBE0-D3(BJ)": 9.49, "r²SCAN-D4": 9.48, "B2GP-PLYP-D3(BJ)": 9.74, "CCSD(T)": 9.64}, "agreement": "They agree on its sign, and span 0.26 eV (3% of ωB97M-V's).", "of_which_eV": {"spin–orbit": -0.03}}, "adiabatic_ionisation_energy": {"eV": {"ωB97M-V": 9.17, "PBE0-D3(BJ)": 9.31, "r²SCAN-D4": 9.44, "B2GP-PLYP-D3(BJ)": 9.57, "CCSD(T)": 9.42}, "agreement": "They agree on its sign, and span 0.40 eV (4% of ωB97M-V's).", "of_which_eV": {"zero-point": -0.02, "spin–orbit": -0.04}}, "the_ion's_relaxation_from_the_neutral's_structure_in_ωB97M-V_eV": -0.3, "the_orbital_that_is_emptied_in_ωB97M-V": {"percent_on": {"Rh 4d": 78, "Rh 5s": 11, "Cl 3p": 6}, "rms_radius_Å": 1.2, "without_that_electron_it_is_a": "doublet"}}, "attachment": {"vertical_electron_affinity": {"eV": {"ωB97M-V": 1.68, "PBE0-D3(BJ)": 1.77, "r²SCAN-D4": 1.83, "B2GP-PLYP-D3(BJ)": 1.95, "CCSD(T)": 1.79}, "agreement": "They agree on its sign, and span 0.27 eV (16% of ωB97M-V's).", "of_which_eV": {"spin–orbit": 0.0}}, "adiabatic_electron_affinity": {"eV": {"ωB97M-V": 2.17, "PBE0-D3(BJ)": 2.25, "r²SCAN-D4": 2.37, "B2GP-PLYP-D3(BJ)": 2.46, "CCSD(T)": 2.3}, "agreement": "They agree on its sign, and span 0.29 eV (13% of ωB97M-V's).", "of_which_eV": {"zero-point": 0.06, "spin–orbit": 0.0}}, "anion's_vertical_detachment_energy": {"eV": {"ωB97M-V": 2.72, "PBE0-D3(BJ)": 2.79, "r²SCAN-D4": 2.82, "B2GP-PLYP-D3(BJ)": 3.0, "CCSD(T)": 2.78}, "agreement": "They agree on its sign, and span 0.28 eV (10% of ωB97M-V's).", "of_which_eV": {"spin–orbit": 0.0}}, "the_ion's_relaxation_from_the_neutral's_structure_in_ωB97M-V_eV": -0.44, "the_extra_electron's_orbital_in_the_relaxed_anion_in_ωB97M-V": {"percent_on": {"Rh 4d": 45, "C 2p": 17, "C 2s": 16, "Cl 3p": 8, "O 2p": 7, "beyond the free atoms' filled and partly filled shells": 7}, "rms_radius_Å": 1.8, "without_that_electron_it_is_a": "singlet"}}, "breaking": {"a_threshold_is": "The least energy that an electron has to bring, for two parts at rest in their lowest forms. An ion can appear later than that, since no barrier or rate of breaking is calculated, and attachment happens only at the molecule's resonances, which aren't calculated either. A negative threshold means that the step gives out energy. To break a bond into neutrals or an ion pair, an electron usually has to excite the molecule first, which can take several eV more than the energy given. Only the breaks that are listed were calculated, and another, such as one within a ligand or the loss of H2 or HX, may need less.", "breaks": [{"parts": [{"species": "Rh(CO)2", "name": "dicarbonylrhodium", "spins": {"Rh(CO)2": "doublet", "Rh(CO)2⁺": "singlet", "Rh(CO)2⁻": "singlet"}, "in_ωB97M-V_eV": {"adiabatic ionisation energy": 7.66, "adiabatic electron affinity": 1.82}}, {"species": "Cl", "name": "chlorine atom", "spins": {"Cl": "doublet", "Cl⁺": "triplet", "Cl⁻": "singlet"}, "in_ωB97M-V_eV": {"adiabatic ionisation energy": 12.99, "adiabatic electron affinity": 3.59}}], "thresholds": [{"bond dissociation energy at 0 K": "RhCl(CO)2 → Rh(CO)2 + Cl", "eV": {"ωB97M-V": 3.67, "PBE0-D3(BJ)": 3.68, "r²SCAN-D4": 3.82, "B2GP-PLYP-D3(BJ)": 3.64, "CCSD(T)": 3.74}, "agreement": "They agree on its sign, and span 0.18 eV (5% of ωB97M-V's).", "of_which_eV": {"zero-point": -0.08, "spin–orbit": -0.04}}, {"dissociative ionisation": "e⁻ + RhCl(CO)2 → Rh(CO)2⁺ + Cl + 2 e⁻", "eV": {"ωB97M-V": 11.33, "PBE0-D3(BJ)": 11.53, "r²SCAN-D4": 11.83, "B2GP-PLYP-D3(BJ)": 11.62, "CCSD(T)": 11.52}, "agreement": "They agree on its sign, and span 0.50 eV (4% of ωB97M-V's).", "of_which_eV": {"zero-point": -0.04, "spin–orbit": -0.04}, "dissociation_energy_of_RhCl(CO)2⁺_into_these_in_ωB97M-V_eV": 2.17}, {"dissociative ionisation": "e⁻ + RhCl(CO)2 → Rh(CO)2 + Cl⁺ + 2 e⁻", "eV": {"ωB97M-V": 16.66, "PBE0-D3(BJ)": 16.65, "r²SCAN-D4": 16.85, "B2GP-PLYP-D3(BJ)": 16.53, "CCSD(T)": 16.64}, "agreement": "They agree on its sign, and span 0.32 eV (2% of ωB97M-V's).", "of_which_eV": {"zero-point": -0.08, "spin–orbit": -0.01}, "dissociation_energy_of_RhCl(CO)2⁺_into_these_in_ωB97M-V_eV": 7.49}, {"dissociative attachment": "e⁻ + RhCl(CO)2 → Rh(CO)2⁻ + Cl", "eV": {"ωB97M-V": 1.86, "PBE0-D3(BJ)": 1.66, "r²SCAN-D4": 1.59, "B2GP-PLYP-D3(BJ)": 1.12, "CCSD(T)": 1.51}, "agreement": "They agree on its sign, and span 0.74 eV (40% of ωB97M-V's).", "of_which_eV": {"zero-point": -0.08, "spin–orbit": -0.04}, "dissociation_energy_of_RhCl(CO)2⁻_into_these_in_ωB97M-V_eV": 4.03}, {"dissociative attachment": "e⁻ + RhCl(CO)2 → Rh(CO)2 + Cl⁻", "eV": {"ωB97M-V": 0.09, "PBE0-D3(BJ)": 0.16, "r²SCAN-D4": 0.25, "B2GP-PLYP-D3(BJ)": 0.14, "CCSD(T)": 0.22}, "agreement": "They agree on its sign, and span 0.16 eV (178% of ωB97M-V's).", "of_which_eV": {"zero-point": -0.08, "spin–orbit": 0.0}, "dissociation_energy_of_RhCl(CO)2⁻_into_these_in_ωB97M-V_eV": 2.26}, {"ion pair": "e⁻ + RhCl(CO)2 → Rh(CO)2⁺ + Cl⁻ + e⁻", "eV": {"ωB97M-V": 7.75, "PBE0-D3(BJ)": 8.01, "r²SCAN-D4": 8.25, "B2GP-PLYP-D3(BJ)": 8.11, "CCSD(T)": 8.0}, "agreement": "They agree on its sign, and span 0.50 eV (6% of ωB97M-V's).", "of_which_eV": {"zero-point": -0.04, "spin–orbit": 0.0}}]}, {"parts": [{"species": "RhCl(CO)", "name": "carbonylchlororhodium", "spins": {"RhCl(CO)": "triplet", "RhCl(CO)⁺": "doublet", "RhCl(CO)⁻": "doublet"}, "in_ωB97M-V_eV": {"adiabatic ionisation energy": 9.11, "adiabatic electron affinity": 2.71}}, {"species": "CO", "name": "carbon monoxide", "spins": {"CO": "singlet", "CO⁺": "doublet"}, "in_ωB97M-V_eV": {"adiabatic ionisation energy": 14.21}, "notes": ["No form of CO⁻ was found that holds its electron and lies less than 1 eV above CO, in ωB97X-D3(BJ) and without zero-point energy."]}], "thresholds": [{"bond dissociation energy at 0 K": "RhCl(CO)2 → RhCl(CO) + CO", "eV": {"ωB97M-V": 1.63, "PBE0-D3(BJ)": 1.93, "r²SCAN-D4": 2.21, "B2GP-PLYP-D3(BJ)": 2.1, "CCSD(T)": 1.94}, "agreement": "They agree on its sign, and span 0.58 eV (36% of ωB97M-V's).", "of_which_eV": {"zero-point": -0.11, "spin–orbit": -0.07}}, {"dissociative ionisation": "e⁻ + RhCl(CO)2 → RhCl(CO)⁺ + CO + 2 e⁻", "eV": {"ωB97M-V": 10.73, "PBE0-D3(BJ)": 11.12, "r²SCAN-D4": 11.3, "B2GP-PLYP-D3(BJ)": 11.32, "CCSD(T)": 11.1}, "agreement": "They agree on its sign, and span 0.59 eV (5% of ωB97M-V's).", "of_which_eV": {"zero-point": -0.1, "spin–orbit": -0.08}, "dissociation_energy_of_RhCl(CO)2⁺_into_these_in_ωB97M-V_eV": 1.57}, {"dissociative ionisation": "e⁻ + RhCl(CO)2 → RhCl(CO) + CO⁺ + 2 e⁻", "eV": {"ωB97M-V": 15.84, "PBE0-D3(BJ)": 15.91, "r²SCAN-D4": 16.04, "B2GP-PLYP-D3(BJ)": 16.13, "CCSD(T)": 15.94}, "agreement": "They agree on its sign, and span 0.29 eV (2% of ωB97M-V's).", "of_which_eV": {"zero-point": -0.11, "spin–orbit": -0.07}, "dissociation_energy_of_RhCl(CO)2⁺_into_these_in_ωB97M-V_eV": 6.67}, {"dissociative attachment": "e⁻ + RhCl(CO)2 → RhCl(CO)⁻ + CO", "eV": {"ωB97M-V": -1.09, "PBE0-D3(BJ)": -0.74, "r²SCAN-D4": -0.57, "B2GP-PLYP-D3(BJ)": -0.97, "CCSD(T)": -0.99}, "agreement": "They agree on its sign, and span 0.52 eV (48% of ωB97M-V's).", "of_which_eV": {"zero-point": -0.11, "spin–orbit": -0.08}, "dissociation_energy_of_RhCl(CO)2⁻_into_these_in_ωB97M-V_eV": 1.09}, {"ion pair": "e⁻ + RhCl(CO)2 → RhCl(CO)⁻ + CO⁺ + e⁻", "eV": {"ωB97M-V": 13.13, "PBE0-D3(BJ)": 13.23, "r²SCAN-D4": 13.26, "B2GP-PLYP-D3(BJ)": 13.06, "CCSD(T)": 13.01}, "agreement": "They agree on its sign, and span 0.25 eV (2% of ωB97M-V's).", "of_which_eV": {"zero-point": -0.11, "spin–orbit": -0.08}}]}], "notes": ["In ωB97M-V the lowest dissociative ionisation here is e⁻ + RhCl(CO)2 → RhCl(CO)⁺ + CO + 2 e⁻, at 10.73 eV. It's the lowest in the other methods too.", "In ωB97M-V the lowest dissociative attachment here is e⁻ + RhCl(CO)2 → RhCl(CO)⁻ + CO, at -1.09 eV. It's the lowest in the other methods too."]}, "structures": [{"species": "RhCl(CO)2", "spin": "singlet", "in_ωB97X-D3(BJ)": {"parts": [{"part": "Rh", "count": 1, "Hirshfeld_charge_e": 0.3}, {"part": "Cl", "count": 1, "distances_Å": {"Rh–Cl": 2.244}, "Hirshfeld_charge_e": -0.32}, {"part": "CO", "count": 1, "distances_Å": {"Rh–C": 1.872}, "Hirshfeld_charge_e": -0.01}, {"part": "CO", "count": 1, "distances_Å": {"Rh–C": 1.808}, "Hirshfeld_charge_e": 0.03}], "angles_degrees": {"C–Rh–C": [89], "C–Rh–Cl": [100, 171]}, "zero_point_energy_eV": 0.492, "harmonic_wavenumbers_cm⁻¹": "75 92 104 377 407 417 473 487 510 636 2151 2211", "atoms_Å": "Rh 0.000 0.000 0.000; Cl 0.524 -1.979 -0.920; C -0.303 1.769 0.535; O -0.485 2.841 0.858; C -0.856 -0.553 1.494; O -1.388 -0.921 2.426"}}, {"species": "RhCl(CO)2⁺", "spin": "doublet", "⟨S²⟩_in_ωB97M-V": 0.75, "spins_relaxed": ["doublet", "quartet"], "starts_relaxed": {"by the learned potential": 22, "by DFT": 9}, "in_ωB97X-D3(BJ)": {"parts": [{"part": "Rh", "count": 1, "Hirshfeld_charge_e": 0.68, "Hirshfeld_spin": 0.97}, {"part": "Cl", "count": 1, "distances_Å": {"Rh–Cl": 2.2}, "Hirshfeld_charge_e": -0.12, "Hirshfeld_spin": 0.0}, {"part": "CO", "count": 1, "distances_Å": {"Rh–C": 2.026}, "Hirshfeld_charge_e": 0.2, "Hirshfeld_spin": 0.0}, {"part": "CO", "count": 1, "distances_Å": {"Rh–C": 1.884}, "Hirshfeld_charge_e": 0.24, "Hirshfeld_spin": 0.02}], "angles_degrees": {"C–Rh–C": [95], "C–Rh–Cl": [90, 175]}, "zero_point_energy_eV": 0.475, "harmonic_wavenumbers_cm⁻¹": "25 83 98 332 348 372 380 437 443 507 2307 2329", "atoms_Å": "Rh 0.000 0.000 0.000; Cl 0.582 -2.004 -0.697; C -0.516 1.899 0.480; O -0.800 2.944 0.754; C -0.147 -0.658 1.759; O -0.224 -1.081 2.790"}}, {"species": "RhCl(CO)2⁻", "spin": "doublet", "⟨S²⟩_in_ωB97M-V": 0.76, "starts_relaxed": {"by the learned potential": 17, "by DFT": 7}, "in_ωB97X-D3(BJ)": {"parts": [{"part": "Rh", "count": 1, "Hirshfeld_charge_e": 0.04, "Hirshfeld_spin": 0.62}, {"part": "Cl", "count": 1, "distances_Å": {"Rh–Cl": 2.392}, "Hirshfeld_charge_e": -0.52, "Hirshfeld_spin": 0.07}, {"part": "CO", "count": 2, "distances_Å": {"Rh–C": 1.844}, "Hirshfeld_charge_e": -0.25, "Hirshfeld_spin": 0.15}], "angles_degrees": {"C–Rh–C": [93], "C–Rh–Cl": [129, 139]}, "zero_point_energy_eV": 0.435, "harmonic_wavenumbers_cm⁻¹": "30 75 87 259 274 293 413 481 502 608 1966 2032", "atoms_Å": "Rh 0.000 0.000 0.000; Cl 1.192 -1.159 -1.719; C -0.214 1.817 0.230; O -0.455 2.906 0.538; C -0.992 -0.395 1.499; O -1.634 -0.450 2.462"}}], "notes_on_the_results": {"doubts": ["ωB97M-V is 0.37 eV from CCSD(T) for e⁻ + RhCl(CO)2 → RhCl(CO)⁺ + CO + 2 e⁻, so the main value is unsure.", "The methods disagree on the spin of Rh(CO)2⁺: the triplet is lower in ωB97M-V, by up to 0.08 eV. The relaxed Rh(CO)2⁺ is taken as the singlet in every method.", "The singlet of RhCl(CO) lies too close to its triplet to be sure of its spin.", "In r²SCAN-D4, RhCl(CO)⁺ slid away from the electronic state that it started in."]}, "run_times": ["ωB97X-D3(BJ) relaxations of a neutral species, with its vibrations, and its single points in four functionals and with spin–orbit coupling, and its ions at that structure, its Hartree–Fock orbitals and its dipole in small fields, in PySCF (6 atoms): 496 s on 8 vCPUs (AMD EPYC).", "CCSD(T) in a quadruple-zeta basis, in PySCF, 18 runs (4 to 6 atoms): 136 to 3,081 s each on 16 vCPUs (AMD EPYC, Intel Xeon).", "search over the ions' shapes, conformers and spins, with the learned potential OrbMol-v2, 3 runs (4 to 6 atoms): 18 to 38 s each on 4 vCPUs (AMD EPYC).", "ωB97X-D3(BJ) relaxations of a cation, with its vibrations, and its single points in four functionals and with spin–orbit coupling, in PySCF (6 atoms): 1,217 s on 8 vCPUs (Intel Xeon).", "ωB97X-D3(BJ) relaxations of an anion, with its vibrations, and its single points in four functionals and with spin–orbit coupling, in PySCF (6 atoms): 1,335 s on 8 vCPUs (Intel Xeon).", "ωB97X-D3(BJ) relaxations of a neutral species, with its vibrations, and its single points in four functionals and with spin–orbit coupling, and its ions at that structure, its Hartree–Fock orbitals and its dipole in small fields, in PySCF, 4 runs (1 to 5 atoms): 20 to 1,213 s each on 4 vCPUs (AMD EPYC, Intel Xeon).", "ωB97X-D3(BJ) relaxations of a cation, with its vibrations, and its single points in four functionals and with spin–orbit coupling, in PySCF, 4 runs (1 to 5 atoms): 14 to 832 s each on 4 vCPUs (AMD EPYC).", "ωB97X-D3(BJ) relaxations of an anion, with its vibrations, and its single points in four functionals and with spin–orbit coupling, in PySCF, 3 runs (1 to 5 atoms): 13 to 536 s each on 4 vCPUs (AMD EPYC).", "CCSD(T) in a quadruple-zeta basis, in PySCF, 5 runs (1 to 2 atoms): 6 to 11 s each on 4 vCPUs (AMD EPYC).", "ωB97X-D3(BJ) relaxations of an anion, in PySCF (2 atoms): 14 s on 4 vCPUs (AMD EPYC)."]}